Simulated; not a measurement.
{"formula": "Y7FeCl12", "space_group": "R-3", "property": "electric field gradients and quadrupole couplings", "method": {"name": "r²SCAN+rVV10", "program": "dft", "known_error": "In our tests on 74 crystals, none a known magnet or with a U, 83 quadrupole couplings lay typically 10% from the measured ones, but small ones can be far off, and in four salts with nearly degenerate d orbitals Fe's Mössbauer splittings were mostly 1.6 to 3 times too large."}, "notes": ["The gradients are for atoms at rest. Vzz is the tensor's principal value of largest size. A coupling is the size of eQVzz/h, for the isotope's tabulated quadrupole moment Q (Stone, IAEA, INDC(NDS)-0833, 2021). A site's number counts its element's sites in the structure's order.", "The remaining notes are on the crystal's structure and ground state.", "Without a U, the gap in r²SCAN+rVV10 of a compound with moments on an open d shell can be several times too narrow.", "r²SCAN+rVV10 can choose the wrong magnetic order, or give one to a crystal that really has none.", "r²SCAN puts the magnetic metals Cr, Fe and Co too low in energy beside many of their compounds, so this crystal's energy above the hull may be too high."], "caution": "Some of these results are doubtful; see the notes after them.", "values": {"sites": {"Y1": {"Vzz_1e21_V_per_m2": -0.22, "asymmetry": 0.7}, "Y2": {"Vzz_1e21_V_per_m2": -9.32, "asymmetry": 0.38}, "Fe": {"Vzz_1e21_V_per_m2": 8.5, "asymmetry": 0.24}, "Cl1": {"Vzz_1e21_V_per_m2": -4.45, "asymmetry": 0.92, "isotope": "35Cl", "quadrupole_coupling_size_MHz": 8.79, "highest_NQR_line_MHz": 4.97}, "Cl2": {"Vzz_1e21_V_per_m2": 1.97, "asymmetry": 0.4, "Vzz_axis": "towards a neighbouring Y", "isotope": "35Cl", "quadrupole_coupling_size_MHz": 3.9, "highest_NQR_line_MHz": 2.0}}}, "structure": {"cell": {"a": 13.879, "c": 9.65}, "sites": [["Y", "3a", 0, 0, 0], ["Y", "18f", 0.0422, 0.1675, 0.3494], ["Fe", "3b", 0, 0, 0.5], ["Cl", "18f", 0.0204, 0.5844, 0.1597], ["Cl", "18f", 0.0464, 0.176, 0.8437]], "relaxed_in": "r²SCAN+rVV10", "starting_structure": "a guess, made by putting other elements into another crystal's structure, and relaxing or resizing it with learned potentials"}, "ground_state": {"method": "r²SCAN+rVV10", "program": "dft", "energy_above_hull_meV_per_atom": 40, "magnetic_order": "antiferromagnetic"}, "notes_on_the_results": {"notes": ["By Löwdin's projections, Cl1's p orbital along the axis of Vzz holds 1.88 electrons, and the two across it 1.80 each on average; Cl2's p orbital along the axis of Vzz holds 1.79 electrons, and the two across it 1.82 each on average. These counts move charge from anions to cations, so they compare only between sites with like neighbours, and to about 0.03 electron. In our tests an imbalance of under 0.2 electron followed the gradient poorly.", "The gradients are those of the magnetic state, whose order, uneven filling of the orbitals or slight distortion can give a site a gradient or an asymmetry that the structure's symmetry forbids. Where it makes a site's atoms differ, the largest is given. Vzz runs from +1.87 to +1.97 at Cl2 and from −9.32 to −6.93 at Y2. An NQR line leaves out the hyperfine field of that order, which would split it.", "Where the asymmetry is near 1, Vzz's sign and axis say little.", "The remaining notes are on the crystal's structure and ground state.", "In its magnetic order, a distortion strains the crystal by up to 0.8% and shifts atoms by up to 0.03 Å, which is averaged out in the structure that is given."]}, "run_times": {"this_property": ["r²SCAN+rVV10 single point with electric field gradients (40 atoms, 48 k-points, spin-polarised): 6.1 min on 16 vCPUs (Intel Xeon).", "r²SCAN+rVV10 single point (40 atoms, 48 k-points, spin-polarised): 3.6 min on 16 vCPUs (AMD EPYC).", "Together these used 2.6 vCPU-hours."]}}